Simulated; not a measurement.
{"formula": "MnV2O4", "space_group": "Fd-3m", "property": "the elastic constants, and the bulk, shear and Young's moduli", "method": {"name": "small strains, starting from the crystal as relaxed in r²SCAN", "program": "VASP 6.6.1", "run_in": "r²SCAN", "as_run": ["VASP strained the relaxed crystal, in r²SCAN."], "in_general": "The cell is strained slightly along each independent direction, its atoms are relaxed, and the elastic constants are read from the stresses, in the ground state's own method and magnetic order. The moduli are Hill's means for a dense polycrystal at 0 K. They say how a perfect crystal gives at first, and nothing of when it yields or breaks. Our DFT code, VASP or ABINIT gives the forces and stresses, and our own scripts fit the constants to them. Outside our DFT code they also relax the atoms, and they correct VASP's stress for its cutoff."}, "notes": ["VASP strained the relaxed crystal, in r²SCAN."], "values": {"bulk_modulus_in_GPa": 176, "shear_modulus_in_GPa": 48, "Young's_modulus_in_GPa": 131}, "structure": {"origin_choice": 2, "cell": {"a": 8.473}, "sites": [["Mn", "8a", 0.125, 0.125, 0.125], ["V", "16d", 0.5, 0.5, 0.5], ["O", "32e", 0.2619, 0.2619, 0.2619]], "relaxed_in": "r²SCAN", "starting_structure": "a measured one from the Crystallography Open Database"}, "notes_on_the_results": {"notes": ["Elastic constants in GPa (atoms relaxed under strains of about 1%, averaged over magnetic domains): C₁₁ = 215, C₁₂ = 157, C₄₄ = 66.8.", "A polycrystal, by Hill's mean: bulk modulus 176 GPa, shear modulus 47.8 GPa, Young's modulus 131 GPa, Poisson's ratio 0.38."]}, "run_times": {"this_calculation": ["The learned potential PET-OMat, finite-difference Hessian to precondition DFT's relaxation, 5 runs (14 atoms): 9 to 10 s each on 4 vCPUs (Intel Xeon), summing to 47 s.", "VASP, r²SCAN relaxation in a fixed cell for the elastic constants, 5 runs (14 atoms, 10×10×10 k-mesh, spin-polarised): from 17 min (2 steps) to 3.8 h (11 steps) on 32 vCPUs, summing to 11 h.", "Together these used 337 vCPU-hours."]}}